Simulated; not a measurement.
{"formula": "La2ThPN5", "space_group": "I4/mcm", "property": "Bader charges", "method": {"name": "r²SCAN, with Bader's analysis of the density", "program": "our DFT code", "known_error": "In our tests on over 100 crystals, our DFT code's and VASP's mean charges of an element differed by 0.01 e in the median, and by about 0.3 e at most, in perchlorates, where our DFT code's match a calculation with all the electrons."}, "notes": ["Sites are numbered by element in the order of the structure's list, and are given only where an element's atoms differ by 0.05 e or more.", "A Bader charge is not an oxidation state: in a salt it's usually smaller, and in an alloy it also counts how the atoms share the space.", "Our own script averages the atoms' charges, and gives any maximum of the density on a bond between two like atoms of a non-metal or metalloid to those atoms.", "The values leave out spin–orbit coupling.", "The remaining notes are on the crystal's structure and ground state.", "The gap in r²SCAN is typically 20 to 30% too narrow, by our tests."], "structure": {"cell": {"a": 6.755, "c": 11.035}, "sites": [["La", "8h", 0.1756, 0.6756, 0], ["Th", "4a", 0, 0, 0.25], ["P", "4b", 0, 0.5, 0.25], ["N", "4c", 0, 0, 0], ["N", "16l", 0.1379, 0.6379, 0.34]], "relaxed_in": "r²SCAN", "starting_structure": "a calculated one from the Alexandria database"}, "values": {"mean_charges_e": {"La": 1.89, "Th": 2.5, "P": 3.5, "N": -1.95}, "charges_of_unlike_sites_e": {"N1": -1.74, "N2": -2.01}, "mean_basin_volumes_Å3": {"La": 17.2, "Th": 19.2, "P": 3.5, "N": 13.8}}, "ground_state": {"method": "r²SCAN", "program": "our DFT code", "energy_above_hull_meV_per_atom": 1, "magnetic_order": "none"}, "run_times": {"this_property": ["Our DFT code, r²SCAN single point with Bader charges (18 atoms, 144 k-points): 22 s on 4 vCPUs (Intel Xeon)."]}}